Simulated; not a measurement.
{"formula": "CoTe2I", "space_group": "P-1", "property": "plasma frequency and Fermi velocity", "method": {"name": "r²SCAN+rVV10", "program": "The DFT code and BoltzTraP2 26.3.1", "known_error": "In our tests on 28 metals, its plasma frequencies missed the measured ones by 13% in the median and were mostly too high, most of all in the magnets Fe and FeSn, at 1.7 and 2.6 times the measured."}, "notes": ["BoltzTraP2 interpolated the bands from 1442 irreducible k-points. The sums over the Fermi surface are at 300 K, without spin–orbit coupling. The plasma frequency is Drude's, unscreened. All electrons are taken to have one mean free path λ, which isn't calculated. Correlations that make electrons heavier are left out."], "caution": "The crystal's structure or ground state is in some doubt; see the notes after the results.", "values": {"plasma_frequency_eV": 2.79, "rms_fermi_velocity_1e5_m_per_s": 4.02, "resistivity_times_mean_free_path_1e-16_ohm_m2": 27.6, "lowest_plasma_frequency_eV": 1.27, "highest_plasma_frequency_eV": 3.73, "resistivity_times_mean_free_path_along_best_axis_1e-16_ohm_m2": 17.0, "resistivity_times_mean_free_path_along_worst_axis_1e-16_ohm_m2": 92.7}, "structure": {"cell": {"a": 3.843, "b": 6.724, "c": 8.603, "alpha": 80.4, "beta": 84.17, "gamma": 72.86}, "sites": [["Co", "2i", 0.1898, 0.1865, 0.3449], ["Te", "2i", 0.1766, 0.0787, 0.6376], ["Te", "2i", 0.4455, 0.5513, 0.6564], ["I", "2i", 0.2354, 0.2409, 0.039]], "relaxed_in": "r²SCAN+rVV10", "starting_structure": "a calculated one from the Alexandria database"}, "ground_state": {"method": "r²SCAN+rVV10", "program": "dft", "energy_above_hull_meV_per_atom": 52, "magnetic_order": "none"}, "notes_on_the_results": {"notes": ["The plasma frequency is 3.73 eV at 28° from [1−10], 2.80 at 4° from [110] and 1.27 at 2° from the normal to the ab plane, with a root mean square of 2.79. On their own k-mesh, these sums have 0.48 states per eV and atom at the Fermi level.", "The resistivity times λ is 17.0 × 10⁻¹⁶ Ω m² at 27° from [1−10], 25.6 at 5° from [110] and 92.7 at 3° from the normal to the ab plane, with a harmonic mean of 27.6.", "The remaining notes are on the crystal's structure and ground state.", "The crystal's relaxation moved far from the starting structure."]}, "run_times": {"this_property": ["r²SCAN+rVV10 single point with band energies, 5 runs (8 atoms, 200 k-points): from 17 s (bands at 197 k-points) to 51 s (bands at 1,442 k-points) on 16 vCPUs (Intel Xeon), summing to 2.3 min.", "BoltzTraP2, band interpolation and Boltzmann transport, 3 runs (8 atoms, 5 bands): from 4 s (197 irreducible k-points) to 14 s (1,442 irreducible k-points) on 4 vCPUs (AMD EPYC), summing to 23 s.", "Together these used 38 vCPU-minutes."]}}